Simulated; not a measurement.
{"formula": "SrCuSi4O10", "space_group": "P4/ncc", "property": "barrier to an ion's migration", "of": {"ion": "Sr", "charge": 2, "mechanism": "vacancy", "path": "the easiest that leads in all three directions"}, "method": {"name": "r²SCAN in a supercell, on paths from nudged elastic bands in the learned potential PET-OMat", "program": "The DFT code, with UPET 0.3.1 and ASE 3.30 for the paths", "known_error": ""}, "notes": ["The barrier is the least energy, above the lowest form of one isolated vacancy, at which the hops that were found join into one network in three directions. The energy to make the vacancy, its binding to other defects, and zero-point motion are left out.", "The supercell has 128 atoms and repeats every 10.4 Å, with the crystal's lattice held. The vacancy is made by removing Sr²⁺, against a uniform background charge, so no polaron goes with it.", "The potential's own figures come from structures that the learned potential PET-OMat relaxed and DFT didn't. The potential was trained on PBE, and has no notion of charge.", "The search follows a limited number of forms and hops, and can miss a lower path.", "Fixed settings of the search for hops, unless a run says otherwise: BFGS relaxes the defect's forms to 0.015 eV/Å or for 150 steps, whichever comes first. Each hop is first relaxed halfway along, in up to 5 of the roomiest ways past the atoms in between. Only hops that may bear on a barrier, and a few more, get a band, by one of those ways. Another way gets one only if its middle lies below that band's top, so a lower way can be missed. A band starts with 5 to 9 images between its ends, and has springs of 1 eV/Å² and the improved tangent. FIRE moves it to 0.3 eV/Å or for 25 steps, and then, with its top image climbing and looser limits for the others, to 0.04 eV/Å or for 80 steps. A band that passes a resting place is split there. A top image that hasn't settled is then moved on its own, by BFGS. A hop is given up if its ends relax to other places, if over 0.12 eV/Å is left on its top image, or if an atom jumps over 2.2 Å between images. In a larger cell BFGS relaxes each form and saddle to 0.01 eV/Å or for 110 steps, with a saddle kept from moving along its unstable mode, or along its band if none is found. It counts as lost there if its fastest atom's distance to one of its 4 nearest neighbours changes by over 0.3 Å. Any band still running 120 minutes into the search is stopped, and so is any relaxation at 180 minutes.", "Fixed settings of the denser bands in PET-OMat: up to 12 hops that still have no saddle, and may decide the easiest path or the barrier that was asked for, get such bands from two starts, and keep the lower. Those have 7 to 35 images between their ends, whatever number the run has set, and springs of 5 eV/Å². FIRE moves them whole for up to 250 steps, and only then do their top images climb, by BFGS. They are given up 220 minutes into the search, and in this potential the search's other two limits on time are 180 minutes longer than usual.", "Fixed settings of DFT's correction of a hop: it takes up to 10 quasi-Newton steps, which start from the potential's force constants and move no atom over 0.2 Å. They end once the next is predicted to change the energy by under 0.02 eV, or 0.06 after the last that is allowed, and that change is added. A saddle whose first forces reach 0.15 eV/Å (rms) is also tested by a step off it, if any step is left.", "The remaining notes are on the crystal's structure and ground state.", "r²SCAN can choose the wrong magnetic order, or give one to a crystal that really has none."], "caution": "Some of these results are doubtful; see the notes after them.", "values": {"barrier_in_all_three_directions_eV": 5.03, "hops_calculated_in_DFT": [{"between": "two Sr sites", "length_Å": 7.83, "direction": "along c", "saddle_above_the_lowest_form_eV": 5.03}], "neighbours_of_the_moving_ion": {"at_the_limiting_saddle": "6 O at 2.41 to 2.76 Å and 4 Si at 2.71 to 3.10 Å", "nearest_other_atom_there": "O at 3.15 Å", "nearest_O_there_had_they_not_moved": "1.89 to 2.70 Å", "nearest_O_when_it_is_on_its_lattice_site": "8 at 2.53 to 2.76 Å"}, "by_the_learned_potential_alone": {"barrier_in_all_three_directions_without_size_correction_eV": 4.8, "energies_along_the_limiting_hop_without_size_correction_eV": [0.01, 0.42, 2.99, 4.8, 4.13, 3.91, 4.18, 4.78, 3.01, 0.32, 0.0], "limiting_hop_bows_by_Å": 0.0}}, "structure": {"origin_choice": 2, "cell": {"a": 7.378, "c": 15.669}, "sites": [["Sr", "4b", 0.75, 0.25, 0], ["Cu", "4c", 0.25, 0.25, 0.0887], ["Si", "16g", 0.008, 0.069, 0.3495], ["O", "8f", 0.5341, 0.4659, 0.25], ["O", "16g", -0.0013, 0.2132, 0.8695], ["O", "16g", 0.0158, 0.1356, 0.0863]], "relaxed_in": "r²SCAN", "starting_structure": "a measured one from the Crystallography Open Database"}, "ground_state": {"method": "r²SCAN", "program": "dft", "energy_above_hull_meV_per_atom": 5, "magnetic_order": "ferromagnetic", "kind_of_order_is_decided_in_this_method": false}, "notes_on_the_results": {"notes": ["The path also needs 1 other kind of hop, with a lower saddle, which this calculation left to the potential. The search tries no hop longer than 7.9 Å, and the 5.03 eV hop is nearly that long, so it may have missed a lower path.", "The barrier isn't corrected for the strain between the defect and its periodic copies, which is often worth 0.1 eV. The potential's correction, from a cell of 256 atoms (14.8 Å), wasn't applied, since its energies shift there against each other by up to 2.56 eV, which is more than strain would explain, so the cell's size may matter more than usual. With the larger cell's energies, the potential's own barrier would go from 4.80 to 2.42 eV. No elastic band was run there, and its forms and saddles were only relaxed again, so one of them may have turned into another. By a sum over point charges, the charge's interaction with its copies makes the barrier too high by about 1.5 eV divided by the static permittivity, which wasn't calculated.", "In the potential, and before any correction for the cell's size, the limiting hop has a resting place on the way, 0.89 eV below the saddle.", "The supercell's net moment is 8.0 μB with the vacancy at rest, and 8.0 at the saddle. Each was started from one pattern of spins, and other states of the spins or orbitals, which weren't searched, could shift the barrier.", "On the potential's vacancy and saddle, r²SCAN found forces of 0.53 eV/Å (rms). Relaxing them in r²SCAN moved atoms by up to 0.11 Å. That took 2 steps for the vacancy and 3 steps for the saddle.", "Of 3 candidate hops, the potential has a finished band for each. With no correction for the cell's size, it has the limiting hop's top at 4.80 eV. The lowest hops that this calculation left to the potential are one of 5.22 Å along ⟨110⟩, with its top at 2.42 eV; one of 7.38 Å along a, at 3.64 eV.", "The easiest path, which crosses the crystal in the ab plane, takes 2.71 eV with a size correction, by a calculation that rests partly on structures which only the potential relaxed.", "The potential's own barrier is rough, as any over 3 eV is, since a potential learns few cells that are so squeezed. To the potential this lattice is squeezed, with a mean pressure of 3.2 GPa, which can shift its own values. PET-OMat takes no spins as input, and learned mostly from parallel ones.", "In the supercell the potential has 2.42 eV for the saddle that limits its own easiest path, and on the same structures, with no atom moved, a second potential, MACE-MPA-0, has 2.64 eV.", "The remaining notes are on the crystal's structure and ground state.", "The magnetic order is undecided, since the lowest states are too close to rank with confidence.", "Without a U, the gap in r²SCAN of a compound with moments on an open d shell can be several times too narrow."]}, "run_times": {"this_property": ["The learned potential PET-OMat, relaxations and nudged elastic bands for a vacancy's hops, then single points of the smaller cell in MACE-MPA-0 (127 atoms, at least 3 paths, minima and saddles relaxed again with 255 atoms): 33 min on 16 vCPUs (AMD EPYC).", "The learned potential PET-OMat, finite-difference Hessian to precondition DFT's steps, 2 runs (127 atoms): 90 to 95 s each on 4 vCPUs (Intel Xeon).", "r²SCAN single point, 8 runs (127 atoms, 1 k-point, spin-polarised, charged cell): 16 to 61 s each on 16 vCPUs, summing to 3.8 min.", "Together these used 9.9 vCPU-hours."]}}